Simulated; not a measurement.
{"formula": "Hf3Zr3Co4", "space_group": "Amm2", "property": "magnetic ground state among collinear orders", "method": {"name": "r²SCAN", "program": "dft", "known_error": "On metals of V to Ni other than oxides and halides in our tests, it told rightly whether a magnet has a net moment or is an antiferromagnet in 82 of 96, made strong magnets' net moments 14% too large on average, and gave moments to 13 of 22 that have no magnetic order. Its competing phases and elements may have used any of our builds. Put on one zero, their energies agreed within 0.13 meV per atom in nine of ten, but about one magnetic run in fifty ended in another state."}, "notes": ["The moments are spins alone, and a site's is that within a sphere whose radius is about 0.4 of its atom's shortest bond.", "A label such as Hf1 counts that element's sites, in the structure's order.", "The values with spin–orbit coupling rest on a further run, with no atom moved and the spins started along c. All the others leave it out.", "The polarisation is averaged over about 0.1 eV.", "Moments that are too large can reverse the polarisation's sign, as they do in iron.", "r²SCAN puts the magnetic metals Cr, Fe and Co too low in energy beside many of their compounds, so one that has been made can seem unstable, most of all where that element is among its competing phases.", "In our tests r²SCAN made most magnetic metals' net moments too large, a few by over half. A weak moment can be several times too large, and even a large one may not be real."], "caution": "Some of these results are doubtful; see the notes after them.", "values": {"magnetic_order": "ferrimagnetic", "kind_of_order_is_decided_in_this_method": false, "net_moment_μB_per_formula_unit": 0.28, "magnetisation_T": 0.018, "site_moments_μB": {"Hf1": -0.03, "Hf2": 0.03, "Zr1": -0.05, "Co1": -1.13, "Co2": -0.44, "Co3": 0.94}, "spin_polarisation_at_fermi_level_percent": 5, "with_spin_orbit": {"sizes_of_spin_moments_μB": {"Co": {"from": 0.44, "to": 1.12}}, "net_spin_moment_μB_per_formula_unit": 0.32}, "without_it_on_the_same_k_points": {"sizes_of_spin_moments_μB": {"Co": {"from": 0.44, "to": 1.13}}, "net_spin_moment_μB_per_formula_unit": 0.36}, "list_of_orders": [{"order": "the ground state's order (spins opposed in none of the Co3–Co3 pairs at 2.65 Å, none of the Co1–Co2 pairs at 2.76 Å, none of the Co1–Co1 pairs at 3.27 Å, all of the Co1–Co3 pairs at 3.88 Å, all of the Co2–Co3 pairs at 3.99 Å and all of the Co1–Co3 pairs at 4.29 Å)", "energy_meV_per_magnetic_atom": -16.8}, {"order": "spins opposed in none of the Co3–Co3 pairs at 2.65 Å, none of the Co1–Co2 pairs at 2.76 Å, none of the Co1–Co1 pairs at 3.27 Å, all of the Co1–Co3 pairs at 3.88 Å, half of the Co2–Co3 pairs at 3.99 Å and none of the Co1–Co3 pairs at 4.29 Å", "energy_meV_per_magnetic_atom": -14.3}, {"order": "spins opposed in all of the Co3–Co3 pairs at 2.65 Å, none of the Co1–Co1 pairs at 3.27 Å, half of the Co1–Co3 pairs at 3.88 Å and half at 4.29 Å (0.7 to 1.0 μB on only 3/4 of the Co)", "energy_meV_per_magnetic_atom": -3.0}, {"order": "spins opposed in none of the Co3–Co3 pairs at 2.65 Å, all of the Co1–Co2 pairs at 2.76 Å, none of the Co1–Co1 pairs at 3.27 Å, none of the Co1–Co3 pairs at 3.88 Å, all of the Co2–Co3 pairs at 3.99 Å and none of the Co1–Co3 pairs at 4.29 Å", "energy_meV_per_magnetic_atom": 0}]}, "structure": {"cell": {"a": 3.263, "b": 10.111, "c": 10.547}, "sites": [["Hf", "2a", 0, 0, 0], ["Hf", "4e", 0.5, 0.2333, 0.4492], ["Zr", "2a", 0, 0, 0.3205], ["Zr", "4d", 0, 0.1686, 0.7093], ["Co", "2b", 0.5, 0, 0.5456], ["Co", "2b", 0.5, 0, 0.8073], ["Co", "4e", 0.5, 0.1321, 0.1635]], "relaxed_in": "r²SCAN", "starting_structure": "a calculated one from the Alexandria database"}, "ground_state": {"method": "r²SCAN", "program": "dft", "energy_above_hull_meV_per_atom": 168}, "notes_on_the_results": {"notes": ["Another order lies about as low in the rougher runs, and the net moment is small, so the kind of order isn't decided.", "By their coarse meshes of k-points, the list's energies can be several meV off.", "The crystal's relaxation moved far from the starting structure.", "Spins are parallel out to 3.26 Å, and opposed in all of the Co1–Co3 pairs at 3.92 Å and in none of the Co3–Co3 pairs at 4.22 Å. That leaves out the Co atoms with smaller moments.", "This is the lowest state found from 19 collinear starts. The list's distances and energies, per magnetic atom, are from rougher runs with fewer k-points, on the structure relaxed from parallel spins. With the two compared states relaxed and with the full k-points, this state lies 20 meV per magnetic atom below the state that parallel spins led to. Some spins of a parallel start turned over by themselves, so there is no relaxed parallel state to compare with. The list leaves out further states, from −1.9 up. The atoms that count as magnetic here are 3/4 of the Co."]}}